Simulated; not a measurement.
{"formula": "TcAlGe", "space_group": "I4mm", "property": "relaxed structure and formation energy", "method": {"name": "r²SCAN", "program": "dft", "known_error": "On alloys and other crystals with few anions or none in our tests, it missed measured formation enthalpies by 0.05 eV per atom and volumes by 1.5% on average. Its competing phases and elements may have used any of our builds. Put on one zero, their energies agreed within 0.13 meV per atom in nine of ten, but about one magnetic run in fifty ended in another state."}, "notes": ["A learned potential took the relaxation's first steps, and DFT finished it. No distortion of lower symmetry was looked for, except any that an order of spins or orbitals brings, so the crystal may be unstable against one.", "The hull is built from a list of measured and predicted phases of these elements, in the same method. Most of those were relaxed by a learned potential and then loosely by DFT, which in a few left the potential's cell as it was.", "In our tests the cohesive energies of 22 transition metals missed by 0.4 eV per atom on average, and a compound carries its elements' errors in proportion.", "The density takes Tc's mass number as 98.", "The formation energy is relative to hcp Tc, fcc Al and diamond Ge.", "Our list of phases has no other structure of this formula, so none was compared.", "Technetium has no stable isotope, so this crystal is radioactive.", "In an intermetallic compound, boride, carbide or silicide of a transition metal, the gap in r²SCAN can be too wide as well as too narrow."], "caution": "Some of these results are doubtful; see the notes after them.", "values": {"formation_energy_eV_per_atom": -0.458, "energy_above_hull_meV_per_atom": 0, "cohesive_energy_eV_per_atom": 5.04, "band_gap_eV": 0.47, "gap_is_direct": false, "least_direct_gap_eV": 1.07, "density_g_per_cm3": 7.75, "volume_Å3_per_atom": 14.11, "magnetic_order": "none", "dimensions_of_bonding": 3, "is_polar": true, "nearest_neighbours_Å": {"Tc–Ge": 2.61, "Al–Ge": 2.65}, "neighbours": {"Tc": "5 Ge (4 at 2.61 and 1 at 2.80 Å), 5 Al (4 at 2.66 and 1 at 2.71 Å) and 4 Tc at 3.22 Å", "Al": "5 Ge (1 at 2.65 and 4 at 2.69 Å) and 5 Tc (4 at 2.66 and 1 at 2.71 Å)", "Ge": "5 Tc (4 at 2.61 and 1 at 2.80 Å) and 5 Al (1 at 2.65 and 4 at 2.69 Å)"}, "shortest_distances_of_other_pairs_Å": {"Al–Al": 3.22, "Ge–Ge": 3.22}, "lowest_mixture_of_other_formulas": [{"formula": "Tc2Al3Ge", "space_group": "P4mm", "share_of_atoms": 0.667, "formation_energy_eV_per_atom": -0.451, "structure_is_from": "OQMD"}, {"formula": "Tc4Ge7", "space_group": "P-4c2", "share_of_atoms": 0.306, "formation_energy_eV_per_atom": -0.219, "structure_is_by_analogy": true}, {"formula": "Ge", "share_of_atoms": 0.028}], "energy_above_that_mixture_meV_per_atom": -91}, "structure": {"cell": {"a": 3.22, "c": 8.164}, "sites": [["Tc", "2a", 0, 0, 0], ["Al", "2a", 0, 0, 0.3323], ["Ge", "2a", 0, 0, 0.657]], "relaxed_in": "r²SCAN", "before_relaxation": {"source": "a calculated one, made by putting other elements into a structure from the Materials Project or the Crystallography Open Database and relaxing it with the learned potential PET-OMat", "space_group": "I4mm", "cell": {"a": 3.234, "c": 8.281}, "sites": [["Tc", "2a", 0, 0, 0], ["Al", "2a", 0, 0, 0.3324], ["Ge", "2a", 0, 0, 0.6566]]}}, "notes_on_the_results": {"notes": ["With a gap as narrow as this crystal's, r²SCAN can put the wrong valley lowest, as it does in Ge.", "The relaxed crystal is itself among the listed phases, one built by analogy with a form of ReAlGe.", "No moments survive from a start with parallel spins.", "The band gap is indirect, from the zone-boundary point k = (0, 0, 1) to a point near k = (0.21, 0, 1). The least direct gap lies at a point near k = (0.23, 0, 1). Here k is in the reciprocal axes of the conventional cell."]}, "run_times": {"relaxation_and_ground_state": ["The learned potential PET-MAD, first guess at the structure, which DFT may not use (3 atoms): 11 s on 4 vCPUs (AMD EPYC).", "r²SCAN single point, 3 runs (3 atoms): from 7 s (1,024 k-points) to 9 s (200 k-points, spin-polarised) on 4 vCPUs (Intel Xeon), summing to 23 s.", "r²SCAN relaxation (3 atoms, 400 k-points, 6 steps): 9 s on 4 vCPUs (Intel Xeon).", "r²SCAN single point with band energies, 2 runs (3 atoms, 512 k-points): 7 s (bands at 23 k-points) and 12 s (bands at 285 k-points) on 4 vCPUs (Intel Xeon).", "Together these used 4.1 vCPU-minutes."]}}